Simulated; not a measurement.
{"formula": "Li4U3TiS8", "space_group": "R-3m", "property": "magnetic ground state among collinear orders", "method": {"name": "r²SCAN", "program": "dft", "known_error": "On compounds of Ce, Yb and the actinides in our tests, it told rightly whether a magnet has a net moment or is an antiferromagnet in 29 of 41, and gave moments to 30 of 43 that have no magnetic order. Its competing phases and elements may have used any of our builds. Put on one zero, their energies agreed within 0.13 meV per atom in nine of ten, but about one magnetic run in fifty ended in another state."}, "notes": ["The moments are spins alone, and a site's is that within a sphere whose radius is about 0.4 of its atom's shortest bond.", "A label such as S1 counts that element's sites, in the structure's order.", "The values with spin–orbit coupling rest on a further run, with no atom moved and the spins started along c. All the others leave it out. A small change in an actinide's spin doesn't show that the coupling matters little.", "The polarisation is averaged over about 0.1 eV.", "A partly filled 5f shell has several states in r²SCAN, and a calculation can end in one that is up to 0.1 eV per atom above the lowest, with another gap and another ranking of the magnetic orders.", "The moments on uranium are the spins alone, without the orbital moment, which opposes the spin and is usually as large or larger. The real moments on uranium, and their order, may be quite different, or they may vanish.", "Without a U, r²SCAN can turn an insulating sulfide or selenide with moments into a metal, as r²SCAN did GaV₄S₈ in our tests, though most such metals had no gap in HSE06 either.", "r²SCAN can give a metal moments that are too large, or that the real one lacks, and can choose the wrong order."], "caution": "Some of these results are doubtful; see the notes after them.", "values": {"magnetic_order": "ferromagnetic", "kind_of_order_is_decided_in_this_method": false, "net_moment_μB_per_formula_unit": 10.0, "magnetisation_T": 0.36, "site_moments_μB": {"U": 2.35, "Ti": 1.3, "S1": -0.04, "S2": -0.04}, "spin_polarisation_at_fermi_level_percent": 100, "whole_band_gap_of_the_insulating_spin_eV": 2.91, "with_spin_orbit": {"sizes_of_spin_moments_μB": {"U": 2.21, "Ti": 1.3}, "net_spin_moment_μB_per_formula_unit": 9.67}, "without_it_on_the_same_k_points": {"sizes_of_spin_moments_μB": {"U": 2.34, "Ti": 1.29}, "net_spin_moment_μB_per_formula_unit": 10.0}, "list_of_orders": [{"order": "parallel spins", "energy_meV_per_magnetic_atom": 0}, {"order": "spins opposed in none of the U–U pairs at 3.87 Å, none of the Ti–U pairs at 3.87 Å and all of the U–U pairs at 6.58 Å", "energy_meV_per_magnetic_atom": 0.4}, {"order": "spins opposed in none of the U–U pairs at 3.87 Å, all of the Ti–U pairs at 3.87 Å and all of the U–U pairs at 6.58 Å", "energy_meV_per_magnetic_atom": 31}, {"order": "Ti opposed to U (spins opposed in none of the U–U pairs at 3.87 Å, all of the Ti–U pairs at 3.87 Å and none of the U–U pairs at 6.58 Å)", "energy_meV_per_magnetic_atom": 34}]}, "structure": {"cell": {"a": 7.733, "c": 18.585}, "sites": [["Li", "3a", 0, 0, 0], ["Li", "9e", 0.5, 0, 0], ["U", "9d", 0.5, 0, 0.5], ["Ti", "3b", 0, 0, 0.5], ["S", "6c", 0, 0, 0.2533], ["S", "18h", 0.1591, 0.8409, 0.5826]], "relaxed_in": "r²SCAN", "starting_structure": "a calculated one from the Alexandria database"}, "ground_state": {"method": "r²SCAN", "program": "dft", "energy_above_hull_meV_per_atom": 51}, "notes_on_the_results": {"notes": ["By their coarse meshes of k-points, the list's energies can be several meV off.", "The magnetic order is undecided, since the lowest states are too close to rank with confidence. One of them has opposed spins and no net moment, and the values are for another.", "This is the lowest state found from ten collinear starts. The list's distances and energies, per U or Ti atom, are from rougher runs with fewer k-points, on the structure relaxed from parallel spins. With the two compared states relaxed and with the full k-points, the best other state lies within 0.1 meV per U or Ti atom of it. The list leaves out further states, from +47 up.", "The Ti ions lie on a symmetry axis and, by a rough count from the net moment, may have their d level partly filled, and no run started from a Jahn–Teller distortion that alternates from ion to ion. So r²SCAN could have missed a gap that needs such a distortion, or an order of the orbitals or charges.", "It is a half-metal, with its gap in the minority spin. r²SCAN puts the filled 5f levels of uranium too high and the empty ones too low, which can close a gap, and then makes its magnetic order and spin polarisation unreliable.", "Spin–orbit coupling takes the ground state's density of states at the Fermi level from 0.41 to 0.23 per eV per atom."]}}